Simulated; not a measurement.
{"formula": "Au2InAl", "space_group": "R-3m", "property": "plasma frequency and Fermi velocity", "method": {"name": "r²SCAN", "program": "The DFT code and BoltzTraP2 26.3.1", "known_error": "In our tests on 28 metals, its plasma frequencies missed the measured ones by 13% in the median and were mostly too high, most of all in the magnets Fe and FeSn, at 1.7 and 2.6 times the measured."}, "notes": ["BoltzTraP2 interpolated the bands from 319 irreducible k-points. The sums over the Fermi surface are at 300 K, without spin–orbit coupling. The plasma frequency is Drude's, unscreened. All electrons are taken to have one mean free path λ, which isn't calculated. Correlations that make electrons heavier are left out."], "structure": {"cell": {"a": 3.331, "c": 24.086}, "sites": [["Au", "6c", 0, 0, 0.2409], ["In", "3a", 0, 0, 0], ["Al", "3b", 0, 0, 0.5]], "relaxed_in": "r²SCAN", "starting_structure": "a calculated one from the Alexandria database"}, "values": {"plasma_frequency_eV": 7.53, "rms_fermi_velocity_1e5_m_per_s": 11.2, "resistivity_times_mean_free_path_1e-16_ohm_m2": 10.3, "lowest_plasma_frequency_eV": 7.22, "highest_plasma_frequency_eV": 8.1, "resistivity_times_mean_free_path_along_best_axis_1e-16_ohm_m2": 8.97, "resistivity_times_mean_free_path_along_worst_axis_1e-16_ohm_m2": 11.1}, "ground_state": {"method": "r²SCAN", "program": "dft", "energy_above_hull_meV_per_atom": 111, "magnetic_order": "none"}, "notes_on_the_results": {"notes": ["The plasma frequency is 7.22 eV in the ab plane and 8.10 along c, with a root mean square of 7.53. On their own k-mesh, these sums have 0.33 states per eV and atom at the Fermi level.", "The resistivity times λ is 11.1 × 10⁻¹⁶ Ω m² in the ab plane and 8.97 along c, with a harmonic mean of 10.3.", "The remaining notes are on the crystal's structure and ground state.", "Another structure of this formula, one from Alexandria in space group P2_1/m, lies 74 meV per atom below the crystal."]}, "run_times": {"this_property": ["r²SCAN single point with band energies, 3 runs (4 atoms, 722 k-points): from 9 s (bands at 104 k-points) to 17 s (bands at 320 k-points) on 4 vCPUs (Intel Xeon), summing to 40 s.", "BoltzTraP2, band interpolation and Boltzmann transport, 2 runs (4 atoms): 6 s (3 bands, 104 irreducible k-points) and 7 s (4 bands, 319 irreducible k-points) on 4 vCPUs (AMD EPYC).", "Together these used 3.5 vCPU-minutes."]}}